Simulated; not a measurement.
{"formula": "AgPuBr5", "space_group": "C2/c", "property": "relaxed structure and formation energy", "method": {"name": "r²SCAN+rVV10", "program": "dft", "known_error": "On compounds of Pa to Cm in our tests, with or without rVV10, it missed over 50 measured formation enthalpies by 0.07 to 0.08 eV per atom and 147 volumes by 2.2% on average."}, "notes": ["A learned potential took the relaxation's first steps, and DFT finished it. No distortion of lower symmetry was looked for, except any that an order of spins or orbitals brings, so the crystal may be unstable against one.", "The values with spin–orbit coupling rest on a further run, with no atom moved and the spins started along c. All the others leave it out. With Pa to Cm we haven't tested the coupling's effect on the formation energy against measurement, and it can differ much between functionals and between programs.", "The hull is built from a list of measured and predicted phases of these elements, in the same method. Most of those were relaxed by a learned potential and then loosely by DFT, which in a few left the potential's cell as it was.", "In our tests the cohesive energies of 22 transition metals missed by 0.4 eV per atom on average, and a compound carries its elements' errors in proportion.", "In our tests the cohesive energies of Th to Cm missed by up to 1 eV per atom.", "The density takes Pu's mass number as 244.", "A label such as Br1 counts that element's sites, in the structure's order.", "The formation energy is relative to fcc Ag, distorted δ-Pu (not its usual form, antiferromagnetic in r²SCAN+rVV10, unlike the real metal) and solid Br₂.", "Our list of phases has no other structure of this formula, so none was compared.", "A partly filled 5f shell has several states in r²SCAN, and a calculation can end in one that is up to 0.1 eV per atom above the lowest, with another gap and another ranking of the magnetic orders.", "The moments on plutonium are the spins alone, without the orbital moment, which opposes the spin and is usually as large or larger. The real moments on plutonium, and their order, may be quite different, or they may vanish. With five 5f electrons plutonium's real moment is about 1 μB at most, and with six it is zero, so a larger spin here doesn't mean a larger real moment.", "Plutonium has no stable isotope, so this crystal is radioactive.", "r²SCAN+rVV10 can choose the wrong magnetic order, or give one to a crystal that really has none."], "caution": "Some of these results are doubtful; see the notes after them.", "values": {"formation_energy_eV_per_atom": -1.195, "energy_above_hull_meV_per_atom": 62, "cohesive_energy_eV_per_atom": 3.24, "band_gap_eV": 0.45, "gap_is_direct": false, "least_direct_gap_eV": 0.48, "density_g_per_cm3": 5.45, "volume_Å3_per_atom": 32.73, "magnetic_order": "ferromagnetic", "kind_of_order_is_decided_in_this_method": false, "net_moment_μB_per_formula_unit": 4.0, "formation_energy_with_spin_orbit_eV_per_atom": -1.202, "band_gap_with_spin_orbit_eV": 0.54, "dimensions_of_bonding": 3, "is_polar": false, "nearest_neighbours_Å": {"Ag–Br": 2.61, "Pu–Br": 2.7}, "neighbours": {"Ag": "5 Br (2 at 2.61, 2 at 2.84 and 1 at 3.42 Å) [2 more Br at 4.09 Å]", "Pu": "6 Br (2 at 2.70, 2 at 2.75 and 2 at 2.86 Å) [PuBr₆ octahedron]", "Br1": "2 Pu at 2.86 Å (165° apart) and 1 Ag at 3.42 Å", "Br2": "1 Pu at 2.70 Å and 1 Ag at 2.84 Å", "Br3": "1 Ag at 2.61 Å and 1 Pu at 2.75 Å"}, "lowest_mixture_of_other_formulas": [{"formula": "PuBr4", "space_group": "C2/c", "share_of_atoms": 0.571, "formation_energy_eV_per_atom": -1.583, "structure_is_by_analogy": true}, {"formula": "Ag5Br6", "space_group": "C2/m", "share_of_atoms": 0.314, "formation_energy_eV_per_atom": -0.418, "structure_is_from": "Alexandria"}, {"formula": "PuBr3", "space_group": "C2/m", "share_of_atoms": 0.114, "formation_energy_eV_per_atom": -1.936, "structure_is_from": "the Materials Project"}], "energy_above_that_mixture_meV_per_atom": 62}, "structure": {"cell": {"a": 10.609, "b": 8.957, "c": 10.717, "beta": 115.86}, "sites": [["Ag", "4e", 0, 0.0902, 0.25], ["Pu", "4c", 0.25, 0.25, 0], ["Br", "4e", 0, 0.7085, 0.25], ["Br", "8f", 0.1051, 0.3258, 0.1445], ["Br", "8f", 0.1857, 0.0465, 0.5057]], "relaxed_in": "r²SCAN+rVV10", "before_relaxation": {"source": "a calculated one from the Alexandria database", "space_group": "C2/c", "cell": {"a": 10.907, "b": 10.502, "c": 10.847, "beta": 118.83}, "sites": [["Ag", "4e", 0, 0.128, 0.25], ["Pu", "4c", 0.25, 0.25, 0], ["Br", "4e", 0, 0.6863, 0.25], ["Br", "8f", 0.1187, 0.3042, 0.1552], ["Br", "8f", 0.1763, 0.0026, 0.4827]]}}, "notes_on_the_results": {"notes": ["The crystal's relaxation moved far from the starting structure.", "Through its 5 Br, Ag shares edges with 2 Pu, and corners with 2 Pu. Through its 6 Br, Pu shares edges with 2 Ag, and corners with 2 Ag and 2 Pu (Pu–Br–Pu 165°).", "The magnetic order is undecided, since the lowest states are too close to rank with confidence.", "The gap depends on the order: in r²SCAN+rVV10 and on the same k-points, another state, with opposed spins and no net moment, has a gap that is 0.07 eV wider.", "The band gap is indirect, from a point near k = (0, 0.62, 0) to the zone-boundary point k = (1, 0, 0). At their nearest, the two edges' k-points lie 0.27 Å⁻¹ apart. Both edges of the gap belong to the majority spin. The least direct gap within one spin lies at a point near k = (0, 0.76, 0). r²SCAN puts the filled 5f levels of plutonium too high and the empty ones too low, so the real gap may be much wider than r²SCAN's, as it was by 1.5 to 2 eV in our tests of three dioxides. Here k is in the reciprocal axes of the conventional cell.", "Spin–orbit coupling changes the gap by at most a third, and on average narrows the direct gaps by under a third of the least one, so the bands are taken not to be inverted by it."]}, "run_times": {"relaxation_and_ground_state": ["The learned potential PET-OMat, first guess at the structure, which DFT may not use (14 atoms): 7 s on 4 vCPUs (AMD EPYC).", "r²SCAN+rVV10 single point, 28 runs (spin-polarised): from 20 s (14 atoms, 32 k-points, light settings) to 24 min (56 atoms, 32 k-points) on 16 vCPUs, summing to 63 min.", "r²SCAN+rVV10 relaxation, 2 runs (14 atoms, spin-polarised): 2.5 min (48 k-points, 2 steps) and 16 min (32 k-points, 20 steps) on 16 vCPUs (Intel Xeon).", "r²SCAN+rVV10 single point with band energies, 3 runs (14 atoms, spin-polarised): from 71 s (36 k-points, bands at 16 k-points) to 2.5 min (128 k-points, bands at 14 k-points) on 16 vCPUs (Intel Xeon), summing to 6.0 min.", "r²SCAN+rVV10+SOC single point with band energies, 2 runs (14 atoms, 36 k-points): 20 min (bands at 16 k-points) and 32 min (with a search for the band edges over many further k-points) on 16 vCPUs (Intel Xeon).", "Together these used 37 vCPU-hours."]}}